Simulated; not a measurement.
{"formula": "Mg3CdPo4", "space_group": "P-43m", "property": "orbital make-up of the electronic states", "method": {"name": "r²SCAN+rVV10, with Löwdin's projections of the states", "program": "our DFT code", "known_error": "In our tests on 61 crystals, our DFT code and VASP agreed within 0.05 eV on a centre and 1 point on a share nine times in ten, but another choice of orbitals often changes a share by 10 to 60% of itself, and typically moves a centre by 0.1 eV, or by 0.3 for an early metal's d and 0.7 for a metal's p."}, "notes": ["Our DFT code projects the states on free atoms' orbitals, made orthogonal by Löwdin's method, and our own script averages over energy, so counts and shares are approximate.", "A shell's centre is the mean energy of the middle 80% of its filled states, over all its element's atoms, and its marks are the means around their 10% and 90% points. Its count includes its share of the bonds, so a formally empty shell has one too.", "In our tests against measurement (in arXiv:1505.05245 and arXiv:2007.11150), r²SCAN put the d states of Zn and Cd 1.6 to 3.2 eV too high.", "Energies are from the valence-band top, and states are counted down to −17 eV. A shell may have gaps between its marks, so its centre is a mean and needn't be a level. Weight in a distant band can pull a mark far out, and the centre too.", "The shares of the highest filled and the lowest empty state are means over any states that are degenerate with them. Those within 0.3 eV can differ, since a flatter band nearby can outweigh that state.", "These states are calculated without spin–orbit coupling, which would split Po 6p, and could mix or swap the make-up of the band edges.", "The remaining notes are on the crystal's structure and ground state.", "Nearly all the compounds of Po from which the hull is built are copies of like elements' compounds, so a missing competing phase is likelier than usual.", "The ground state's two gaps alone don't show whether spin–orbit coupling has inverted the bands.", "Without spin–orbit coupling, the gap in r²SCAN+rVV10 of a compound of Pb, Bi or Po can be far wider than the real one, as it is in PbTe and Bi₂Te₃.", "With spin–orbit coupling a gap in r²SCAN+rVV10 is usually too narrow, unless the bands are inverted, so it needn't be nearer the real one than the gap without."], "caution": "Some of these results are doubtful; see the notes after them.", "values": {"filled_shells": {"Cd 4d": {"electrons_per_atom": 10.0, "centre_eV": -8.09, "lower_mark_eV": -8.1, "upper_mark_eV": -8.1}, "Po 6p": {"electrons_per_atom": 5.2, "centre_eV": -1.56, "lower_mark_eV": -3.2, "upper_mark_eV": -0.5}}, "shares_within_0.3_eV_of_the_valence_band_top_percent": {"Po 6p": 96, "Cd 4d": 1, "the rest": 3}, "shares_within_0.3_eV_of_the_conduction_band_bottom_percent": {"Po 6p": 12, "the rest": 88}, "shares_of_the_highest_filled_state_percent": {"Po 6p": 97, "Cd 4d": 1, "the rest": 2}, "shares_of_the_lowest_empty_state_percent": {"Po 6p": 4, "the rest": 96}}, "structure": {"cell": {"a": 6.646}, "sites": [["Mg", "3c", 0, 0.5, 0.5], ["Cd", "1a", 0, 0, 0], ["Po", "4e", 0.2528, 0.2528, 0.2528]], "relaxed_in": "r²SCAN+rVV10", "starting_structure": "a guess, made by putting other elements into another crystal's structure, with its cell estimated from like compounds, by learned potentials and a fit to DFT's volumes"}, "ground_state": {"method": "r²SCAN+rVV10", "program": "our DFT code", "energy_above_hull_meV_per_atom": 3, "magnetic_order": "none"}, "notes_on_the_results": {"notes": ["At the conduction-band bottom the band is so light that few k-points lie near it, so the shares within 0.3 eV of it may be off by 10 points.", "The rest of the states lies in shells that aren't named, such as most elements' outer s, or in no orbital, as between the atoms. At the conduction-band bottom it is so large that the named shells are a poor description. Most metals' empty p shells aren't projected on, so their neighbours' counts and shares take in part of that weight."]}, "run_times": {"this_property": ["Our DFT code, r²SCAN+rVV10 single point with density of states (8 atoms, 4×4×4 k-mesh, 9×9×9 k-mesh for the density of states): 22 s on 16 vCPUs (Intel Xeon)."]}}